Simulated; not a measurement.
{"formula": "CeCl3F", "space_group": "C2/m", "property": "spin–orbit splittings at the band edges", "method": {"name": "r²SCAN with spin–orbit coupling", "program": "dft", "known_error": "In our tests on 11 semiconductors with no atom heavier than tellurium, r²SCAN's split-off energies were typically 5% under the measured ones (in Carrier and Wei, arXiv:cond-mat/0403409), while its gaps are usually too narrow, and its spin splittings have had only one test against measurement (Sakano et al., arXiv:1205.3005)."}, "notes": ["The bands, and so the gap, were made self-consistent with spin–orbit coupling, with no atom moved.", "The crystal has an inversion, which with time reversal keeps every level twofold, so no band's spins are split.", "Coordinates of k are in the reciprocal axes of the conventional cell."], "caution": "The crystal's structure or ground state is in some doubt; see the notes after the results.", "structure": {"cell": {"a": 10.413, "b": 8.339, "c": 7.612, "beta": 135.97}, "sites": [["Ce", "4i", 0.1234, 0, 0.393], ["Cl", "4i", 0.2079, 0, 0.138], ["Cl", "8j", 0.0448, 0.3106, 0.2748], ["F", "4i", 0.158, 0, 0.7112]], "relaxed_in": "r²SCAN+rVV10", "starting_structure": "a calculated one from the Alexandria database"}, "values": {"r²SCAN_gap_without_the_coupling_eV": 1.09, "r²SCAN_gap_with_the_coupling_eV": 0.97, "valence_top_at": "Γ", "conduction_bottom_at": "near k = (0.72, 0, 0.08)", "valence_spin_splitting_meV": 0, "valence_spin_splitting_coefficient_α_eV_Å": 0, "conduction_spin_splitting_meV": 0, "conduction_spin_splitting_coefficient_α_eV_Å": 0}, "ground_state": {"method": "r²SCAN+rVV10", "program": "dft", "energy_above_hull_meV_per_atom": 35, "magnetic_order": "none"}, "notes_on_the_results": {"notes": ["Without the coupling, neither edge is a threefold level that lies clear of the other bands, so no split-off energy is given.", "The remaining notes are on the crystal's structure and ground state.", "The crystal's relaxation moved far from the starting structure.", "The crystal's strongest bonds, judged by their lengths, formed layers before its relaxation, and now form a three-dimensional network.", "At its size, the gap in r²SCAN+rVV10 is typically 20 to 40% too narrow, by our tests, and can be under half the real one."]}, "run_times": {"this_property": ["r²SCAN single point, 2 runs (10 atoms): 8 s (45 k-points) and 20 s (180 k-points) on 4 vCPUs (Intel Xeon).", "r²SCAN single point with band energies, 2 runs (10 atoms, 45 k-points): 9 s (bands at 5 k-points) and 18 s (bands at 68 k-points) on 4 vCPUs.", "r²SCAN+SOC single point with band energies (10 atoms, 45 k-points, with a search for the band edges over many further k-points): 14 s on 16 vCPUs (AMD EPYC).", "Together these used 7.4 vCPU-minutes."]}}